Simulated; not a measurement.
{"formula": "Mg2Pd8Te", "space_group": "Immm", "property": "optical response and colour of a metal", "method": {"name": "r²SCAN", "program": "dft", "known_error": "In our tests on 21 metals, its reflectance near 633 nm missed the measured one by 4 percentage points in the median, but by 19 to 28 in copper, TiN and AuAl₂, and in an earlier test by 38 in VN."}, "notes": ["The spectrum is that of independent particles, without local fields or spin–orbit coupling. The free electrons' damping isn't calculated, but taken as 0.1 eV. The transitions between bands are smeared by 0.1 eV, and their lifetimes, which would smooth peaks and dips, are left out.", "A reflectance is a flat surface's at normal incidence, and the colour is that of its mirror reflection in daylight. They and ε are means over polarisations. The film is free-standing and has that mean ε, and the sunlight is AM1.5G. The sphere is far smaller than the wavelength, and a value for a range is a mean over photon energy.", "The lowest plasmon is taken as the first energy at which ε₁ rises through zero with an ε₂ under 2, or under 5 if that zero is sharp."], "structure": {"cell": {"a": 4.531, "b": 5.763, "c": 13.827}, "sites": [["Mg", "4i", 0, 0, 0.1875], ["Pd", "4g", 0, 0.239, 0], ["Pd", "4j", 0.5, 0, 0.319], ["Pd", "8l", 0, 0.2638, 0.3527], ["Te", "2c", 0.5, 0.5, 0]], "relaxed_in": "r²SCAN", "starting_structure": "a calculated one from the Alexandria database"}, "values": {"unscreened_plasma_energy_of_free_electrons_eV": 3.9, "least_unscreened_plasma_energy_over_polarisations_eV": 3.67, "polarisation_of_plasmon_and_onset": "none, as they are those of the mean ε", "lowest_plasmon_eV": null, "interband_onset_eV": null, "reflectance_percent": {"450 nm": 52, "550 nm": 56, "633 nm": 58, "650 nm": 59}, "permittivity_at_633_nm": {"ε1": -5.6, "ε2": 17}, "interband_ε2": {"0.5 eV": 64, "0.75 eV": 46, "1 eV": 36, "1.25 eV": 30, "1.5 eV": 26, "2 eV": 17, "3 eV": 10, "5 eV": 5.2}, "plasmonic_quality_−ε1/ε2_at_633_nm": 0.32, "colour_CIELAB": {"L*": 80, "a*": 0, "b*": 4, "C*": 4}, "sunlight_absorbed_by_an_opaque_piece_percent": 39, "daylight_through_a_10_nm_film_percent": 28, "width_of_hyperbolic_range_eV": 0.0, "absorption_of_a_small_sphere_in_water_um2_per_um3": {"400 to 700 nm": 20, "700 to 1350 nm": 5.1}, "mean_interband_ε2_from_800_to_2500_nm": 38}, "ground_state": {"method": "r²SCAN", "program": "dft", "energy_above_hull_meV_per_atom": 63, "magnetic_order": "none"}, "notes_on_the_results": {"notes": ["The free electrons' plasma energy is 3.90 eV (4.0 along a, 3.7 along b and 4.0 along c). The mean ε₁ first rises through zero at 7.38 eV, but with an ε₂ of 3.0 that is too damped to count as a plasmon. With such a loss a zero counts only if its width is under a fifth of its energy, and this one's width is more than that energy. The mean ε has no plasmon up to 24 eV.", "The mean ε₂ of the transitions between bands is already over 1 at 0.3 eV, the lowest energy that is looked at, so no onset is given.", "At 633 nm, depending on the polarisation, it reflects 58% along a, 62% along b and 56% along c, a contrast of 6 points.", "The absorption of a small sphere of it in water has no strong, clear peak between 0.5 and 5 eV, but rises to 83 μm² per μm³ by 5 eV. The sphere's plasmon needs ε₁ near −3.5 and a small ε₂.", "From 7.01 eV to 7.86 eV, ε₁ is negative for one polarisation and positive for another, and that is the widest of several such stretches. But to count as hyperbolic it has to be larger in size than ε₂ in both, and no such range is 0.05 eV wide. Within that stretch it comes nearest at 7.56 eV, where ε is 0.43 + 2.8i along a, −0.32 + 3.1i along b and 0.29 + 2.8i along c."]}, "run_times": {"this_property": ["r²SCAN single point with independent-particle optics (11 atoms, 320 k-points, 160-point k-mesh for the optics, 186 bands, k·p interpolation between the k-points): 3.3 min on 4 vCPUs (Intel Xeon)."]}}